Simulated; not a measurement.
{"material": "amorphous Zr₀.₆La₀.₄O₁.₈ on Si₃Ge", "family": "amorphous insulators on silicon, germanium and other cubic channels", "design": {"channel": "Si3Ge", "host": "Zr", "guest": "La", "share": 0.4, "nitrogen": 0}, "what": "one cell of amorphous Zr₀.₆La₀.₄O₁.₈", "formula": "La14Zr21O63", "method": "Quenched from the melt with the learned potential PET-MAD, which also gave the vibrations, and relaxed with its cell in r²SCAN (our DFT code). The gap with vibrations is from one snapshot, so its difference from the gap at rest is noisy. A gap is at Γ. It passes over one filled level for every 20 anions, and up to as many empty ones that are spread over fewer than ten atoms. The optical permittivity is from r²SCAN in VASP.", "check_against_measurements": {"summary": "This method failed its check, against internal photoemission from one group on 12 channels and photoemission from seven groups on silicon. Between channels, a change in the insulator's conduction edge over the channel's valence edge was 0.68 eV off (root mean square), where 0.5 was allowed and predicting no change gives 0.70. A change of insulator was 0.69 eV off for electrons, against 0.64, and 0.87 for holes, against 0.92. Without silica, both were about twice as far off as predicting no change. Against internal photoemission, the conduction edges of insulators other than silica lay 0.5 eV too low on silicon, on average, and 0.5 eV too high on germanium. Barriers for holes were 0.7 eV too high on average, and Al₂O₃'s and HfO₂'s on silicon 0.9 to 2.3 eV too high. Nine of the alloy channels weren't compared, SiGe among them. The channel's gap, which the barrier for electrons subtracts, is unchecked, as are the density, the permittivity and the bonds.", "properties": {}}, "caveats": ["By our own rule, a cell is partly crystallised if its cations' strongest Bragg peak is over half a perfect crystal's. Glassy ones have 0.15 to 0.4 of it, and some lie between.", "The hybrid's gaps of these glasses can miss those of real films by about 2 eV either way. Silica's is 9.9 eV against a measured 8.9 (Afanas'ev and Stesmans, 2000)."], "quench_ps": 13.8, "partly_crystallised": false, "density_g_cm3": 5.706, "optical_permittivity_zz": 4.449, "gap_ev": {"r2scan": 4.311, "hse06": 5.396, "dielectric_dependent_pbe0": 5.923, "dielectric_dependent_pbe0_with_vibrations": 5.569}, "cations": {"La": {"anions_around": 7.5, "median_bond_angstrom": 2.503}, "Zr": {"anions_around": 6.095, "median_bond_angstrom": 2.111}}, "largest_force_left_ev_angstrom": 0.051, "structure_from_learned_potential": {"lattice_angstrom": [[11.212, 0.0, 0.0], [0.0, 11.212, 0.0], [0.0, 0.0, 11.212]], "sites_fractional": [["O", 0.1414, 0.3528, 0.9054], ["La", 0.7756, 0.8565, 0.7639], ["Zr", 0.6416, 0.0861, 0.0994], ["La", 0.8335, 0.4694, 0.6904], ["O", 0.0837, 0.6676, 0.0463], ["O", 0.926, 0.4929, 0.0153], ["O", 0.0047, 0.9194, 0.202], ["La", 0.22, 0.9161, 0.7644], ["La", 0.3421, 0.1649, 0.5945], ["Zr", 0.5858, 0.6092, 0.8636], ["O", 0.4588, 0.835, 0.2129], ["O", 0.8255, 0.3425, 0.8723], ["Zr", 0.8579, 0.4759, 0.3676], ["Zr", 0.4221, 0.4955, 0.1112], ["O", 0.5357, 0.2537, 0.6085], ["O", 0.2086, 0.7118, 0.8033], ["O", 0.8267, 0.1004, 0.1661], ["O", 0.8546, 0.7905, 0.3283], ["Zr", 0.5242, 0.955, 0.3356], ["O", 0.3261, 0.3158, 0.4371], ["Zr", 0.7538, 0.7342, 0.4774], ["La", 0.6459, 0.723, 0.1472], ["O", 0.8551, 0.7282, 0.0891], ["O", 0.4282, 0.8532, 0.6988], ["O", 0.8785, 0.593, 0.5108], ["Zr", 0.9518, 0.2295, 0.2446], ["O", 0.64, 0.514, 0.0316], ["O", 0.6677, 0.2472, 0.0256], ["O", 0.1194, 0.9281, 0.5767], ["Zr", 0.2605, 0.7112, 0.9763], ["O", 0.2436, 0.79, 0.1603], ["O", 0.2797, 0.5477, 0.217], ["Zr", 0.575, 0.4828, 0.3651], ["O", 0.4795, 0.5361, 0.5074], ["O", 0.1139, 0.758, 0.3611], ["O", 0.1207, 0.1151, 0.8357], ["La", 0.3618, 0.2222, 0.2509], ["O", 0.9459, 0.8349, 0.8729], ["O", 0.1475, 0.5069, 0.5428], ["O", 0.3431, 0.7517, 0.4635], ["O", 0.4761, 0.0509, 0.4849], ["Zr", 0.1494, 0.3563, 0.4448], ["O", 0.6685, 0.01, 0.9324], ["O", 0.2705, 0.5333, 0.9719], ["O", 0.463, 0.0553, 0.0261], ["La", 0.2967, 0.2085, 0.9239], ["O", 0.3832, 0.0711, 0.7865], ["O", 0.6059, 0.7881, 0.8706], ["La", 0.9663, 0.1328, 0.6016], ["O", 0.9935, 0.5882, 0.7622], ["O", 0.5491, 0.117, 0.2515], ["Zr", 0.0019, 0.7288, 0.2072], ["O", 0.584, 0.8025, 0.4389], ["O", 0.4921, 0.6119, 0.2516], ["O", 0.3822, 0.8542, 0.9468], ["O", 0.6329, 0.0141, 0.6986], ["O", 0.4494, 0.5955, 0.7338], ["O", 0.3336, 0.0046, 0.2925], ["La", 0.1452, 0.9625, 0.3724], ["O", 0.7145, 0.5977, 0.3216], ["O", 0.7146, 0.0117, 0.4204], ["O", 0.5098, 0.381, 0.2368], ["O", 0.2269, 0.102, 0.0958], ["O", 0.8243, 0.3605, 0.2182], ["Zr", 0.934, 0.6586, 0.9293], ["Zr", 0.64, 0.1104, 0.5502], ["Zr", 0.3205, 0.9515, 0.1005], ["Zr", 0.488, 0.4261, 0.6537], ["O", 0.1456, 0.1977, 0.5281], ["La", 0.0578, 0.7071, 0.5552], ["Zr", 0.7761, 0.3982, 0.0424], ["O", 0.9892, 0.5575, 0.2692], ["La", 0.6907, 0.1963, 0.8184], ["O", 0.1299, 0.2953, 0.2666], ["La", 0.0039, 0.9997, 0.999], ["O", 0.7717, 0.6253, 0.8468], ["La", 0.1882, 0.4972, 0.7619], ["O", 0.777, 0.2063, 0.6151], ["O", 0.8672, 0.8299, 0.5762], ["Zr", 0.5052, 0.9458, 0.856], ["O", 0.886, 0.1066, 0.8215], ["O", 0.6228, 0.4383, 0.7684], ["O", 0.6751, 0.9249, 0.2016], ["O", 0.3394, 0.338, 0.0807], ["O", 0.6589, 0.6941, 0.6313], ["O", 0.1748, 0.9001, 0.9739], ["Zr", 0.8375, 0.9673, 0.2908], ["O", 0.3431, 0.3475, 0.7232], ["O", 0.9858, 0.2426, 0.0634], ["O", 0.7072, 0.41, 0.4598], ["Zr", 0.4774, 0.7273, 0.5879], ["Zr", 0.3364, 0.7069, 0.2909], ["La", 0.1186, 0.4464, 0.0997], ["O", 0.9596, 0.0873, 0.3693], ["O", 0.4619, 0.6428, 0.0049], ["O", 0.9585, 0.3327, 0.4167], ["O", 0.9966, 0.3255, 0.7007], ["Zr", 0.9936, 0.2565, 0.8675]]}, "structure_after_r2scan": {"lattice_angstrom": [[11.306, 0.16, -0.034], [0.16, 11.349, -0.031], [-0.034, -0.031, 11.044]], "sites_fractional": [["O", 0.1404, 0.3515, 0.9061], ["La", 0.769, 0.8526, 0.7669], ["Zr", 0.6418, 0.0932, 0.0985], ["La", 0.8343, 0.4661, 0.6854], ["O", 0.0842, 0.6697, 0.0498], ["O", 0.926, 0.4933, 0.0157], ["O", 0.9981, 0.9164, 0.1989], ["La", 0.2256, 0.9163, 0.7656], ["La", 0.3473, 0.1693, 0.598], ["Zr", 0.5865, 0.6112, 0.8613], ["O", 0.4632, 0.836, 0.2046], ["O", 0.828, 0.3429, 0.8702], ["Zr", 0.8628, 0.4813, 0.3681], ["Zr", 0.426, 0.4937, 0.1076], ["O", 0.5426, 0.2533, 0.6082], ["O", 0.2086, 0.7117, 0.803], ["O", 0.8225, 0.1059, 0.1696], ["O", 0.8388, 0.7911, 0.3176], ["Zr", 0.5251, 0.9572, 0.3304], ["O", 0.3223, 0.3182, 0.4413], ["Zr", 0.7501, 0.7383, 0.4744], ["La", 0.6542, 0.7264, 0.1468], ["O", 0.8548, 0.7288, 0.084], ["O", 0.4288, 0.8522, 0.6992], ["O", 0.8771, 0.5996, 0.5121], ["Zr", 0.9515, 0.2311, 0.2477], ["O", 0.6441, 0.5173, 0.0284], ["O", 0.6685, 0.2519, 0.0227], ["O", 0.1145, 0.9285, 0.5822], ["Zr", 0.2595, 0.7106, 0.9776], ["O", 0.2435, 0.7972, 0.1751], ["O", 0.2889, 0.5573, 0.2113], ["Zr", 0.5837, 0.4832, 0.3623], ["O", 0.4816, 0.5367, 0.5005], ["O", 0.0849, 0.7634, 0.373], ["O", 0.1204, 0.1138, 0.8356], ["La", 0.3614, 0.2236, 0.2552], ["O", 0.9449, 0.8305, 0.8679], ["O", 0.1413, 0.5029, 0.5466], ["O", 0.3353, 0.7542, 0.4616], ["O", 0.4758, 0.0514, 0.4834], ["Zr", 0.1447, 0.352, 0.4516], ["O", 0.6678, 0.0136, 0.932], ["O", 0.2674, 0.5332, 0.9687], ["O", 0.4622, 0.0527, 0.0276], ["La", 0.2945, 0.2062, 0.9279], ["O", 0.3808, 0.0692, 0.788], ["O", 0.6045, 0.7885, 0.8817], ["La", 0.9737, 0.1215, 0.6045], ["O", 0.9957, 0.5833, 0.7622], ["O", 0.5488, 0.1204, 0.2529], ["Zr", 0.9954, 0.7291, 0.2106], ["O", 0.5756, 0.7963, 0.4277], ["O", 0.5035, 0.6094, 0.2434], ["O", 0.3795, 0.8535, 0.9462], ["O", 0.6272, 0.0109, 0.701], ["O", 0.4515, 0.5967, 0.7282], ["O", 0.3372, 0.0052, 0.2926], ["La", 0.1477, 0.9516, 0.3725], ["O", 0.7196, 0.5957, 0.3185], ["O", 0.7094, 0.9973, 0.4206], ["O", 0.5123, 0.3803, 0.2387], ["O", 0.2282, 0.1028, 0.0979], ["O", 0.8227, 0.3633, 0.2215], ["Zr", 0.9348, 0.6556, 0.9273], ["Zr", 0.6391, 0.1026, 0.5501], ["Zr", 0.3194, 0.9504, 0.1014], ["Zr", 0.4926, 0.4262, 0.6497], ["O", 0.1508, 0.1906, 0.5291], ["La", 0.0502, 0.7096, 0.5702], ["Zr", 0.7786, 0.3984, 0.0415], ["O", 0.991, 0.5566, 0.2686], ["La", 0.698, 0.1952, 0.814], ["O", 0.1279, 0.2984, 0.2684], ["La", 0.9986, 0.994, 0.9928], ["O", 0.7734, 0.6282, 0.8428], ["La", 0.1938, 0.4958, 0.7638], ["O", 0.7804, 0.1882, 0.6095], ["O", 0.8602, 0.832, 0.5761], ["Zr", 0.5046, 0.9472, 0.8618], ["O", 0.8893, 0.107, 0.8274], ["O", 0.6258, 0.4411, 0.7659], ["O", 0.6754, 0.9312, 0.1939], ["O", 0.3399, 0.3397, 0.0821], ["O", 0.6546, 0.7033, 0.6304], ["O", 0.1739, 0.897, 0.9764], ["Zr", 0.8363, 0.9699, 0.2894], ["O", 0.3519, 0.3501, 0.726], ["O", 0.981, 0.2452, 0.0652], ["O", 0.7142, 0.4218, 0.4722], ["Zr", 0.4744, 0.7268, 0.5858], ["Zr", 0.3552, 0.7088, 0.2885], ["La", 0.1219, 0.4501, 0.1035], ["O", 0.9601, 0.0847, 0.3703], ["O", 0.4557, 0.6372, 0.9952], ["O", 0.957, 0.3333, 0.4184], ["O", 0.9944, 0.3182, 0.6976], ["Zr", 0.996, 0.2572, 0.8685]]}, "run_times": ["r²SCAN and HSE06 on the channel's crystal in our DFT code (8 atoms): 120 s on 16 vCPUs (Intel Xeon).", "melt, quench and vibrations of the glass with PET-MAD, 6 runs (98 atoms): 708 to 824 s each on 4 vCPUs (Intel Xeon).", "r²SCAN relaxation of the glass in our DFT code, 6 runs (98 atoms): 171 to 575 s each on 16 vCPUs (AMD EPYC, Intel Xeon).", "levels of the glass in our DFT code, once with HSE06 and twice with dielectric-dependent PBE0, 6 runs (98 atoms): 228 to 655 s each on 16 vCPUs (AMD EPYC, Intel Xeon).", "melt and quench of the insulator on the channel with PET-MAD, 10 runs (216 atoms): 676 to 1,160 s each on 16 vCPUs (AMD EPYC, Intel Xeon).", "r²SCAN relaxation of the stack in our DFT code, 10 runs (216 atoms): 149 to 598 s each on 16 vCPUs (AMD EPYC, Intel Xeon)."]}